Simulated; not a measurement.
{"property": "charge levels of a point defect", "host": "wurtzite ZnO", "formula": "ZnO", "space_group": "P6_3mc", "defect": "F on a site of O", "symbol": "F_O", "method": "The defects' values and the gaps are calculated by DFT, and not measured. The main ones are the hybrid HSE06's, with PBE0's and r²SCAN's beside them where those were obtained. The program is the DFT code, a plane-wave PAW code, at 420 eV, with one mean-value k-point in each supercell. In every functional the cell is held at r²SCAN's lattice, and the host's sites and the distances between them are r²SCAN's. At each charge r²SCAN relaxed many starts in the small cell (sites, bonds made or broken, spins and random moves), and the best of those in the main cell. HSE06 then relaxed the best few at the charges that might be stable, with further starts where a carrier might settle on one atom. PBE0, whose gap is wider, relaxed HSE06's lowest states again. Charged cells have Kumagai and Oba's correction (Phys. Rev. B 89, 195205), by our own code, with the static permittivity. Band edges are the perfect crystal's in the same functional, a hybrid's from a coarse mesh plus r²SCAN's change to a fine one, and they aren't shifted to the measured gap. As a check of the size, r²SCAN's lowest structures were relaxed again in the large cell. There is no spin–orbit coupling, dispersion term or vibrational energy. Each run's spin is collinear and fixed. Open shells with no net spin were tried only on dangling bonds in a covalent crystal, or where some moments had turned over by themselves. Holes on separate anions were mostly tried only with parallel spins, so their net spin is undecided.", "known_error": "Against 60 measured levels of pairs, most of them in Si and none a deep one in an oxide, this method's HSE06 missed by 0.09 eV on average and by at most 0.42, so close levels or spins may be in the wrong order, and 14 of the 60 came out metastable or at or beyond a band's edge. Against 18 measured binding energies HSE06 missed by 0.21 eV on average and by at most 0.74, nearly always binding too strongly. Other functionals' values weren't checked against measurements. Levels in wide-gap oxides and nitrides are probably less sure, since they move with the share of exact exchange. The large cell moved about 95% of r²SCAN's levels and bindings by 0.09 eV or less, though it tends to move a layered host's further. Searching 61 defects again, with three times the random moves, found a lower state in HSE06 for 5 of them, by 0.2 to 0.5 eV, and at 7 of 183 stable charges.", "definitions": "Each charge has the lowest sites, shape and spin that were found for it, so a level may join states on unlike sites. Levels are thermodynamic. Stable charges, structures and unlabelled values are HSE06's. A level at or just beyond an edge is of a localised state, and may lie inside the real gap, above all where HSE06's is too narrow. Another functional's values are for the same charges, from its own valence band, and may lie outside its own gap. They're left out where no such state was obtained in it, or its lowest isn't counted. A state isn't counted if a carrier has over 30% of its weight spread on the far half of the atoms, so shallow, hydrogen-like levels are missing, and such a donor or acceptor shows as charged across the gap. Nor is one in which the host breaks down at an extreme charge, by joining its anions with more holes than the parts bring or by further atoms leaving their sites, though most that have a milder charge's shape do count, as do most pairs with v_O at +2. Such states weren't searched in full. A state's energy is its cell's less the perfect cell's, with its electrons exchanged at the valence band's top and no reservoir for its atoms. Its nearest atoms are in Å from its middle. An atom's moment is the spin in its share of the cell, which can be a neighbour's dangling bond's. A small v is a vacancy.", "notes_with_values_in_HSE06_unless_they_name_another_method": [], "band_gap_eV": {"HSE06": 2.53, "PBE0": 3.21, "r2SCAN": 1.24}, "stable_charges_in_HSE06": [1], "charge_transition_levels": [], "states": [{"method": "HSE06", "charge": 1, "stable_for_fermi_levels_eV": [0.0, 2.53], "net_spin_μB": 0, "structure": "One F lies on a 4-fold site of O, with 4 Zn at 2.16 to 2.20 Å.", "energy_eV": {"HSE06": -243.339}, "of_which_Kumagai_Oba_correction_eV": 0.185, "nearest_atoms": ["F 0.00 0.00 0.00", "Zn 1.78 -1.03 0.68", "Zn -1.78 -1.03 0.68", "Zn 0.00 2.06 0.69", "Zn 0.00 0.00 -2.20"]}], "search": {"charges_tried": [-1, 0, 1], "r2SCAN_relaxations_in_the_small_cell": 119, "r2SCAN_relaxations_in_the_main_cell": 3, "HSE06_relaxations": 1}, "host_crystal": {"lattice": "relaxed in r²SCAN", "primitive_cell_Å": ["3.2351 0.0000 0.0000", "-1.6176 2.8017 0.0000", "0.0000 0.0000 5.2112"], "atoms_Å": ["Zn 0.0000 1.8678 5.2096", "Zn 1.6176 0.9339 2.6040", "O 0.0000 1.8678 1.9767", "O 1.6176 0.9339 4.5823"], "static_permittivity_in_r2SCAN_xx_yy_zz": [8.8, 8.8, 9.7], "supercells": {"small": {"atoms": 72, "nearest_image_Å": 10}, "main": {"atoms": 140, "nearest_image_Å": 12.4, "matrix": [[2, 4, -1], [1, -3, -1], [-4, -3, -1]], "k_point": [0.23, -0.23, 0.25]}, "large": {"atoms": 280, "nearest_image_Å": 16}}}, "run_times": ["search of many r²SCAN relaxations, four at a time, in the small cell, 3 runs (72 atoms): 336 to 1,036 s each on 16 vCPUs (AMD EPYC).", "r²SCAN relaxation, in the main cell, 4 runs: 40 to 84 s each on 8 vCPUs (AMD EPYC).", "HSE06 band edges, in the primitive cell (4 atoms): 8 s on 32 vCPUs (AMD EPYC).", "r²SCAN band edges, in the primitive cell, 2 runs (4 atoms): 5 to 10 s each on 32 vCPUs (AMD EPYC).", "HSE06 relaxation, in the main cell, 2 runs: 5 to 6 s each on one H100.", "r²SCAN relaxation, in the large cell: 57 s on 32 vCPUs (AMD EPYC).", "r²SCAN relaxation, in the large cell: 5 s on one H100.", "PBE0 relaxation, in the main cell, 2 runs: 5 s each on one H100.", "PBE0 band edges, in the primitive cell (4 atoms): 7 s on 32 vCPUs (AMD EPYC)."]}